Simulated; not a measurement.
{"material": "amorphous Si₇₁P₁₈Ca₁₁ oxide", "nominal_atomic_percent": {"Ca": 3.69, "O": 66.44, "P": 6.04, "Si": 23.83}, "how_its_cells_were_made": "The learned potential PET-MAD-S 1.6 cooled 6 melts of about 100 atoms (starting temperature 3900 to 4400 K) at 85 to 96 K/ps, with its pressure corrected to DFT's, to 45% of their starting temperature, and then to 300 K in a few ps. VASP, in r²SCAN+rVV10 without spin, then relaxed each glass's atoms and volume at 0 K. Springs kept the hot anions from pairing. So fast a quench leaves more disorder than a real glass has, and the composition may really crystallise or unmix.", "cell": "Number 5 of 6. One cell's values scatter about the glass's.", "atoms_in_the_cell": {"Ca": 4, "O": 67, "P": 6, "Si": 24}, "structure": {"method": "A learned potential's quench, last relaxed in r²SCAN+rVV10 by our DFT code.", "cubic_cell_side_angstrom": 11.29, "positions_angstrom": {"Ca": [[6.27, 4.81, 0.04], [1.85, 4.1, 6.41], [8.94, 2.17, 9.39], [9.12, 8.11, 6.29]], "O": [[1.15, 7.15, 8.47], [4.58, 9.63, 11.07], [0.33, 8.19, 6.18], [1.4, 11.29, 6.11], [3.99, 6.32, 3.15], [10.3, 0.53, 6.17], [11.22, 6.78, 1.99], [9.79, 4.76, 2.94], [4.74, 8.75, 3.59], [9.7, 2.44, 1.78], [3.8, 11.12, 2.9], [8.24, 8.6, 10.63], [10.69, 2.08, 10.83], [0.47, 9.37, 1.63], [0.77, 3.06, 1.49], [5.06, 6.82, 5.54], [2.2, 9.38, 7.63], [2.28, 5.27, 9.76], [10.82, 9.26, 8.28], [10.66, 6.64, 4.57], [5.64, 1.66, 2.73], [5.37, 2.17, 7.06], [10.28, 3.9, 8.77], [0.1, 0.63, 1.47], [4.59, 0.79, 0.52], [4.3, 4.38, 6.34], [9.13, 2.8, 6.88], [3.14, 2.28, 2.04], [7.87, 1.03, 5.36], [6.4, 11.05, 7.11], [3.43, 2.31, 5.37], [6.16, 5.6, 7.64], [2.49, 3.03, 10.84], [7.52, 6.31, 1.17], [9.14, 11.26, 9.17], [1.33, 8.14, 3.77], [8.63, 5.17, 7.35], [5.77, 10.98, 4.63], [7.71, 6.15, 9.7], [0.33, 0.42, 8.32], [7.89, 8.15, 8.0], [3.62, 6.4, 7.75], [4.53, 4.26, 10.07], [5.76, 3.25, 4.78], [7.97, 9.65, 5.35], [2.35, 7.51, 1.42], [3.42, 9.97, 5.32], [2.74, 4.9, 1.39], [2.85, 3.27, 8.37], [5.86, 7.86, 9.76], [1.93, 6.1, 5.42], [6.54, 6.98, 3.41], [0.01, 10.4, 10.56], [9.91, 2.48, 4.39], [10.87, 4.71, 6.39], [3.2, 7.78, 9.92], [9.32, 10.3, 1.06], [3.74, 0.17, 7.49], [5.44, 0.48, 9.4], [7.26, 8.77, 1.77], [5.55, 4.22, 2.09], [6.89, 10.8, 0.12], [7.3, 3.7, 9.3], [8.88, 7.34, 3.0], [4.63, 6.87, 0.59], [7.7, 3.22, 3.2], [0.64, 2.31, 6.7]], "P": [[10.98, 2.06, 0.98], [0.38, 0.88, 6.85], [7.51, 7.3, 2.25], [3.13, 3.91, 9.68], [4.68, 2.93, 5.85], [9.88, 4.19, 7.36]], "Si": [[6.09, 3.17, 3.13], [2.75, 10.53, 6.65], [4.82, 5.86, 6.82], [5.25, 0.65, 7.78], [10.57, 10.66, 9.13], [2.37, 3.35, 1.13], [4.45, 10.25, 4.11], [4.58, 8.06, 10.69], [3.45, 6.34, 1.63], [1.03, 7.98, 2.2], [0.83, 8.52, 7.68], [10.15, 6.31, 3.09], [2.6, 6.65, 8.97], [5.37, 11.05, 10.86], [7.43, 5.07, 8.51], [4.28, 1.13, 2.07], [9.27, 3.26, 3.13], [5.02, 7.22, 3.98], [10.92, 10.46, 0.82], [9.27, 1.72, 5.67], [7.47, 7.76, 9.44], [0.88, 7.16, 5.01], [7.95, 9.65, 0.51], [7.07, 10.89, 5.61]]}}, "density": {"method": "The volume that VASP's r²SCAN+rVV10 gave after the learned potential's quench.", "known_error": "It was 4% from the measured density (root mean square) in 45 oxide glasses and dense films.", "g_per_cm3": 2.41}, "thermal_conductivity": {"method": "Calculated by the harmonic theory of Allen and Feldman, in r²SCAN+rVV10 without spin, by our plane-wave PAW DFT code. That relaxed the cell's atoms again at its volume, to 0.003 eV/Å, and found its force constants by perturbation theory, at 500 eV and Γ. They were interpolated to 4×4×4 wavevectors, with the long-ranged forces of the Born charges. A mode's diffusivity sums its couplings to the others by the heat flux, and we gave that sum's delta function a Gaussian's standard deviation of 1.4 meV, which is four spacings of the lower half of the modes. The modes have Bose–Einstein statistics, and the structure is frozen at every temperature. Anharmonicity, the long free paths of sound waves, any electrons' heat and a film's interfaces are left out.", "known_error": "It usually reads low, and it failed its check on films. For about 55 bulk oxide glasses at room temperature, it gave a median 0.8 of the measured value, and 0.65 to 1.1 for eight in ten. About a quarter of those were measured as diffusivities, which we multiplied by our own heat capacities. For 19 oxide and nitride films the median was 0.8 too, but that range was 0.5 to 1.6, and it predicted the changes between one laboratory's films no better than assuming none. In–Zn and In–Ga–Zn oxides read 0.45 to 0.75, and no oxide of Hf or Zr could be checked. Other temperatures are nearly unchecked, and the cold values can be much lower still, as Si₃N₄'s was at 100 K.", "at_300_k_w_per_m_k": 0.909, "along_x_y_and_z_at_300_k_w_per_m_k": [0.857, 0.962, 0.906], "by_temperature_w_per_m_k": {"100 K": 0.474, "150 K": 0.647, "200 K": 0.764, "250 K": 0.847, "300 K": 0.909, "400 K": 0.994, "500 K": 1.05, "600 K": 1.08}}, "dielectric_response": {"method": "Perturbation theory in r²SCAN+rVV10 by our DFT code, on a shifted 2×2×2 mesh, with the ions' part from the harmonic modes at Γ. One soft mode can dominate that part in a cell.", "known_error": "These weren't themselves checked against measurements. In 356 oxide cells both constants were a median 2% above those of a method in VASP, whose static constant erred by about 25% against measured oxides. That one was 1.6 to 1.8 times too high for five of nine films with much La or Zr, and only 0.4 to 0.6 of the four highest measured constants, those of Nb₂O₅, SrTa₂O₆, LaLuO₃ and a bismuth borate.", "electronic_dielectric_constant": 2.29, "static_dielectric_constant": 4.97, "mean_born_charges_e": {"Ca": 2.36, "O": -1.63, "P": 3.41, "Si": 3.29}}, "run_times": ["r²SCAN+rVV10 relaxation, perturbation theory with a field and Allen–Feldman sums in our DFT code (101 atoms): 547 s on 16 vCPUs (AMD EPYC)."]}